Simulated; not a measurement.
{"formula": "EuMo6Se8", "space_group": "R-3", "property": "altermagnetism and spin splitting", "method": {"name": "r²SCAN", "program": "dft", "known_error": "Its classing of a given order agreed with a second analysis for all 137 antiferromagnets in our tests, so it is as sure as the calculated order and structure."}, "notes": ["These values belong to the calculated collinear order, which may well not be the real one, and another order would have others.", "The remaining notes are on the crystal's structure and ground state.", "r²SCAN can make the volume of a compound of divalent Eu 5% too small.", "r²SCAN can choose the wrong magnetic order in a metal."], "caution": "The crystal's structure or ground state is in some doubt; see the notes after the results.", "structure": {"cell": {"a": 9.598, "c": 12.063}, "sites": [["Eu", "3a", 0, 0, 0], ["Mo", "18f", 0.0146, 0.1666, 0.4083], ["Se", "6c", 0, 0, 0.243], ["Se", "18f", 0.0021, 0.3718, 0.2506]], "relaxed_in": "r²SCAN", "starting_structure": "a calculated one from the Materials Project"}, "values": {"is_altermagnet": false, "largest_spin_moment_within_a_sphere_μB": 6.74}, "ground_state": {"method": "r²SCAN", "program": "dft", "energy_above_hull_meV_per_atom": 0, "magnetic_order": "antiferromagnetic", "kind_of_order_is_decided_in_this_method": false}, "notes_on_the_results": {"notes": ["In the calculated order, spins are opposed in 1/3 of the Eu–Eu pairs at 6.85 Å and in 2/3 at 9.60 Å. The real crystal's pattern can be another.", "It isn't an altermagnet, since a translation takes one spin's atoms to the other's, which makes the two spins' bands the same at every k-point. None of the orders that were searched is one.", "The remaining notes are on the crystal's structure and ground state.", "The magnetic order is undecided, since the lowest states are too close to rank with confidence.", "A distortion to a lower symmetry strains the crystal by up to 0.7% and shifts atoms by up to 0.03 Å, which is averaged out in the structure that is given.", "The ground state's Fermi level lies about 0.3 eV below a gap of about 1.1 eV, with 4 holes between them for every 30 atoms. r²SCAN puts europium's filled 4f states too high, which often closes a gap. In that functional the crystal's electrons nearly fill whole bands, so the real one may well be a semiconductor."]}}